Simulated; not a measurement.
{"formula": "Ba4FeRe2O12", "space_group": "C2/m", "property": "altermagnetism and spin splitting", "method": {"name": "r²SCAN+U (U = 2.5 eV on Fe)", "program": "dft", "known_error": "Its classing of a given order agreed with a second analysis for all 137 antiferromagnets in our tests, so it is as sure as the calculated order and structure."}, "notes": ["These values belong to the calculated collinear order, which may well not be the real one, and another order would have others.", "In the calculated order, spins are opposed in half of the Fe–Fe pairs at 5.71 Å and in all at 5.77 Å. The real crystal's pattern can be another.", "The values leave out spin–orbit coupling.", "The remaining notes are on the crystal's structure and ground state.", "In our tests on oxides, the gap in r²SCAN with a U missed measured ones by 0.5 eV on average, and was about as often too wide as too narrow.", "r²SCAN+U can choose the wrong magnetic order, or give one to a crystal that really has none.", "With a U, an order of the d orbitals can distort a crystal far more than it really does."], "values": {"is_altermagnet": false, "largest_spin_moment_within_a_sphere_μB": 3.5}, "structure": {"cell": {"a": 9.86, "b": 5.77, "c": 9.874, "beta": 110.03}, "sites": [["Ba", "4i", 0.1301, 0, 0.3929], ["Ba", "4i", 0.2919, 0, 0.875], ["Fe", "2a", 0, 0, 0], ["Re", "4i", 0.4184, 0, 0.2588], ["O", "4i", 0.2137, 0, 0.1305], ["O", "4i", 0.3906, 0, 0.6362], ["O", "8j", 0.0486, 0.2681, 0.867], ["O", "8j", 0.1276, 0.268, 0.6376]], "relaxed_in": "r²SCAN+U (U = 2.5 eV on Fe)", "starting_structure": "a guess, made by putting other elements into another crystal's structure, and relaxing or resizing it with learned potentials"}, "ground_state": {"method": "r²SCAN+U", "program": "dft", "energy_above_hull_meV_per_atom": 0, "magnetic_order": "antiferromagnetic"}, "notes_on_the_results": {"notes": ["It isn't an altermagnet, since a translation takes one spin's atoms to the other's, which makes the two spins' bands the same at every k-point. None of the orders that were searched is one.", "The remaining notes are on the crystal's structure and ground state.", "The crystal's relaxation began in space group R-3m with 19 atoms in the primitive cell, and didn't keep that symmetry."]}}